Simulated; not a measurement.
{"formula": "VRuAs", "space_group": "F-43m", "property": "point defect", "of": {"defect": "N on As's site"}, "method": {"name": "r²SCAN supercell at one k-point, searched from several starting structures in PBEsol, corrected for its size, and set against HSE06's band edges", "program": "VASP 6.6.1, with our DFT code for the band edges and the permittivity, and pydefect 0.10.1 for the correction"}, "notes": ["N₂ is taken as no richer than at 1000 K and 1 bar, and all else is at 0 K."], "caution": "Some of these results are doubtful; see the notes after them.", "structure": {"cell": {"a": 5.75}, "sites": [["V", "4a", 0, 0, 0], ["Ru", "4c", 0.25, 0.25, 0.25], ["As", "4b", 0.5, 0.5, 0.5]], "relaxed_in": "r²SCAN", "starting_structure": "a calculated one from the Open Quantum Materials Database"}, "values": {"host_band_gap_eV": 1.16, "stable_charges": [2, 0], "further_charges_may_be_stable": true, "transition_levels": [{"charges": "+2/0", "above_valence_band_eV": 0.22, "below_conduction_band_eV": 0.95}], "formation_energy_with_fermi_level_at_valence_band_top_eV": {"+2": 5.06, "+1": 5.36, "0": 5.5, "-2": 8.28}, "formation_energy_with_fermi_level_in_mid_gap_eV": 5.5, "growth_for_these_energies": {"favours_the_defect": "most", "chemical_potentials_from_elements_at_0_K_eV": {"N": -2.03, "As": -0.64}, "in_equilibrium_with": ["solid RuAs₂ from the Materials Project", "solid V₂Ru₅As (structure by analogy)", "solid VN from the Materials Project"]}, "capture_of_a_carrier": {"charge_before": 2, "captures": "electron", "zero_phonon_line_eV": 0.86, "relaxation_energy_eV": 0.13, "mean_phonon_energy_meV": 26, "huang_rhys_factor": 5.1, "classical_barrier_to_nonradiative_capture_eV": 0.97, "emission_peak_if_radiative_eV": 0.72, "emission_width_at_300_K_eV": 0.2}}, "ground_state": {"method": "r²SCAN", "program": "our DFT code", "energy_above_hull_meV_per_atom": 0, "magnetic_order": "none"}, "notes_on_the_results": {"notes": ["Charges from +2 to −2 were calculated, in a supercell of 48 atoms whose images lie 10.0 Å apart. There, at one mean-value k-point, away from Γ, VASP relaxed 18 defect structures with PBEsol, and then, with r²SCAN, the best at each charge that the defect held. A relaxation stops, often at its first step in the second functional, once it is predicted to gain under 4 meV more in the first or 8 meV in the second, and that gain is counted. One that runs out of steps may have up to 50 meV left. The size correction (after Kumagai and Oba) uses a static permittivity of 45.", "Aligned by the mean electrostatic potential, HSE06's valence-band top lies 0.29 eV below r²SCAN's, and its conduction-band bottom 0.45 eV above r²SCAN's, whose gap is 0.43 eV with the supercell's settings. Unless it is said below, a deep level stays put while those edges move, so its depth changes by that edge's shift.", "The level (+2/0) takes more than one electron at once, but there the charge +1 lies 0.09 eV higher, so near that a negative U isn't shown. No negative state was found to be stable in the gap (though the crossing (0/−1) lies only 0.15 eV inside the conduction band).", "At a charge of 0, it has 4 Ru at 2.35 Å and 6 V at 2.83 Å, where As had 4 Ru at 2.49 Å and 6 V at 2.87 Å. At a charge of +2, it has 3 Ru at 2.11 to 2.15 Å and 3 V at 2.52 to 2.58 Å, where As had 4 Ru at 2.49 Å and 6 V at 2.87 Å (of which 3 V are now 3.30 to 3.41 Å away and 1 Ru is now 3.09 Å away), and lies 0.6 Å off the site.", "At a charge of +2 the defect can capture an electron from the conduction-band bottom, which frees 0.86 eV. The atoms then move, by 1.2 amu^½ Å in mass-weighted distance, and give 0.13 eV to phonons, so the emission peaks at 0.72 eV. By the forces that set off that motion, the phonons' mean energy is 26 meV, and so the Huang–Rhys factor is 5.1. That makes the band 0.14 eV wide at half its height in the cold, and 0.20 eV at 300 K. The two states' parabolas cross 0.97 eV up, which is the classical barrier to capture without light. Any error in HSE06's gap passes into these energies. This capture is at the level (+2/+1), 0.30 eV above the valence-band top and 0.86 eV below the conduction-band bottom. That isn't among the levels above, since the state at a charge of +1 misses being stable by 0.09 eV where it comes nearest. In that state, with one unpaired electron and 53% of the atoms' spin on three V, it has 3 Ru at 2.18 Å and 3 V at 2.55 to 2.58 Å, where As had 4 Ru at 2.49 Å and 6 V at 2.87 Å (of which 3 V are now 3.23 to 3.28 Å away and 1 Ru is now 3.02 Å away), and lies 0.6 Å off the site. Stiff modes rule the phonons' mean energy, so the Huang–Rhys factor is a lower bound. In our tests in GaN, this method's emission peaks were 0.15 to 0.9 eV too low.", "That near the valence-band top, and at so high a charge, (+2/0) may not lie in the gap at all, given the error of the correction for the cell's size.", "These numbers aren't settled, and are only for information. With the Fermi level at the valence-band top, the formation energy came out at 6.81 eV at a charge of −1.", "At a charge of −2, where it isn't stable, the last carriers may be the band's own, which only so small a cell holds near the defect. The level (+2/0) lies inside r²SCAN's own valence band, and would leave the gap if it moved with that edge to HSE06's. An electron that might trap itself beside it wasn't sought. Only the nearest neighbours are listed, so longer bonds may be left out.", "The remaining notes are on the crystal's structure and ground state.", "Learned potentials relaxed some other structures of this formula and put them higher, and DFT didn't calculate them, so one may still be lower.", "In r²SCAN, a gap as narrow as this crystal's is often half the real one, or less."], "on_the_method": {"known_error": "This sort of defect wasn't checked systematically, but donors' levels deeper than 0.1 eV were 0.4 eV from measured ones on average, and anion vacancies' 0.6 eV; formation energies were 0.5 eV off for Schottky and Frenkel pairs, nearly all in halides, and a like calculation of neutral oxygen vacancies was 0.8 eV off."}}, "run_times": {"this_property": ["Our DFT code, r²SCAN single point (3 atoms, 6×6×6 k-mesh): 5 s on 4 vCPUs (AMD EPYC).", "Our DFT code, HSE06 single point with band energies (3 atoms, 7×7×7 k-mesh, bands at 7 k-points): 45 s on 16 vCPUs (AMD EPYC).", "Our DFT code, r²SCAN single point with band energies (3 atoms, 7×7×7 k-mesh, bands at 4 k-points): 5 s on 4 vCPUs (AMD EPYC).", "Our DFT code, r²SCAN DFPT Γ-point phonons, permittivity and Born charges with their ground state (3 atoms, 8×8×8 k-mesh, further k-points of its own for the field's response): 19 s on 4 vCPUs (AMD EPYC).", "pydefect, finite-size charge corrections, 21 runs: 2 to 3 s each on 4 vCPUs (AMD EPYC), summing to 44 s.", "Its runs, timed or not, include those on the perfect crystal, and any on an element, but not those behind its hull of competing phases."]}}